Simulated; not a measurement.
{"formula": "GaAl3As4", "space_group": "P-43m", "property": "point defect", "of": {"defect": "interstitial H"}, "method": {"name": "HSE06 supercell at one k-point, with the atoms held where r²SCAN left them after a search in PBEsol, and corrected for its size", "program": "VASP 6.6.1, with our DFT code for the band gap and the permittivities, and pydefect 0.10.1 for the correction", "known_error": "Hydrogen's levels were 0.09 eV from measured ones on average in eight semiconductors."}, "notes": ["Charges from +1 to −1 were calculated, in a supercell of 48 atoms whose images lie 9.8 Å apart. There, at one mean-value k-point, away from Γ, VASP relaxed ten defect structures with PBEsol, and then, with r²SCAN, the best at each charge that the defect held. A relaxation stops, often at its first step in the second functional, once it is predicted to gain under 4 meV more in the first or 8 meV in the second, and that gain is counted. One that runs out of steps may have up to 50 meV left. The size correction (after Kumagai and Oba) uses a static permittivity of 11.0.", "Only its likeliest places were calculated, so a lower one may have been missed. Only the nearest neighbours are listed, so longer bonds may be left out.", "The remaining notes are on the crystal's structure and ground state.", "The gap in r²SCAN is typically 20 to 30% too narrow, by our tests."], "structure": {"cell": {"a": 5.677}, "sites": [["Ga", "1a", 0, 0, 0], ["Al", "3c", 0, 0.5, 0.5], ["As", "4e", 0.2504, 0.2504, 0.2504]], "relaxed_in": "r²SCAN", "starting_structure": "an ordered model of a disordered alloy, made by putting other elements into a structure from the Materials Project or the Crystallography Open Database and relaxing it with the learned potential PET-OMat"}, "values": {"host_band_gap_eV": 1.9, "stable_charges": [1, -1], "transition_levels": [{"charges": "+1/-1", "above_valence_band_eV": 1.08, "below_conduction_band_eV": 0.82}]}, "ground_state": {"method": "r²SCAN", "program": "our DFT code", "energy_above_hull_meV_per_atom": 3, "magnetic_order": "none"}, "notes_on_the_results": {"notes": ["VASP then ran HSE06 on four of the defect's structures and on the perfect cell, with the atoms held. Those are the states that were stable in r²SCAN or might become so, and the hybrid hasn't tested any other charge. The valence-band top is the perfect cell's highest level, moved by r²SCAN's step from its k-point to the true top, and the gap of 1.9 eV is HSE06's by our DFT code.", "As the Fermi level rises through the gap, the defect's charge goes from +1 to −1. (+1/−1) lies 1.08 eV above the valence-band top and 0.82 eV below the conduction-band bottom. It takes more than one electron at once (negative U), and there the charge 0 lies 0.56 eV higher.", "Counting from the valence-band top, the study from r²SCAN's energies, in the same gap, has (+1/−1) at 1.02 eV.", "At a charge of +1, it has 1 As at 1.51 Å. At a charge of −1, it has 2 Al at 1.89 to 1.94 Å."]}, "run_times": {"this_property": ["Our DFT code, r²SCAN single point (8 atoms, 54 k-points): 6 s on 4 vCPUs (AMD EPYC).", "Our DFT code, HSE06 single point with band energies (8 atoms, 54 k-points, bands at 1 k-point): 14 s on 16 vCPUs (AMD EPYC).", "Our DFT code, r²SCAN single point with band energies (8 atoms, 5×5×5 k-mesh, bands at 4 k-points): 4 s on 4 vCPUs (AMD EPYC).", "Our DFT code, r²SCAN DFPT Γ-point phonons, permittivity and Born charges with their ground state (8 atoms, 5×5×5 k-mesh, 5×5×5 k-mesh for the density and further k-points of its own for the field's response): 24 s on 16 vCPUs (AMD EPYC).", "pydefect, finite-size charge corrections, 17 runs: 2 to 3 s each on 4 vCPUs (AMD EPYC), summing to 39 s.", "Its runs, timed or not, include those on the perfect crystal, and the semilocal search for the defect's structures."]}}